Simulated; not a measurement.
{"material": "amorphous SiO₂/largely crystalline HfO₂ with an oxide layer of 50% In and 50% Nd", "family": "dipole layers between amorphous silica and largely crystalline hafnia", "design": {"dopant": "Nd", "codopant": "In", "share": 50}, "added_cations_1e14_per_cm2": {"In": 3.63, "Nd": 3.63}, "method": "Learned potentials made this structure. NEP89 quenched the two films, and PET-MAD relaxed them, and then, with every mass set to 25 u, melted the middle of the stack at 5000 K, held it at 3200 K for 4.5 ps, cooled it to 1400 K in 9 ps and then to 100 K, and relaxed it. r²SCAN in our DFT code at 500 eV (PAW, Γ point, dipole correction) then relaxed it for up to 12 steps, towards 0.12 eV/Å. Atoms tagged 0 stayed where the potentials put them, and those tagged 2 moved as one body. The undoped stacks' and crystalline oxides' values were calculated beforehand in our DFT code, with the same PAW files. A threshold shift is the vacuum step of a blank, which is the same stack with a layer of HfO₂, less this stack's. The learned potential is poor for open 4f shells, so it melted La in place of Nd, and only the DFT relaxation tells the two apart. There Nd is trivalent, with its 4f electrons held in the core, so their levels are left out of the gap.", "check_against_measurements": "This method missed its check: for six elements, differences between mean shifts were 0.32 V off, where 0.25 was allowed and predicting no change gives 0.44. That supports a large change's direction, and not its size. The other quantities are unchecked. No measured shift was compared for In. No measured shift was compared for Nd.", "limits": "There is no silicon channel, gate metal or fixed charge, and the layer was put at the interface by hand. The potentials have no explicit long-range electrostatics. PET-MAD's energies favour large dipoles more than r²SCAN's do, so it probably exaggerates differences between layers. The slab's free faces can set its gap. The melt's height is fixed by an assumed volume for each oxide, which the added thickness mostly repeats.", "note": "This is one small glass. Its step scatters from glass to glass by 0.6 to 1.2 V, depending on the layer, so only the mean of many is a prediction. A state's shares are as our DFT code divides it among the atoms, and another division would give other shares.", "caution": "Some of these results are doubtful; see the notes after them.", "zero_of_the_shifts": "The blank only adds HfO₂ to HfO₂, which should shift nothing, yet its vacuum step lies 0.26 ± 0.05 V from that of the stack with no layer, for an unknown cause. So the zero of these shifts is unsure by about that much, and those from the blank were mostly more negative than the measured ones.", "threshold_shift_of_all_cells_V": {"mean": -0.443, "standard_error": 0.072, "cells": 127, "mean_from_the_stack_with_no_layer": -0.181}, "r2SCAN": {"vacuum_step_hafnia_less_silica_eV": -0.984, "slab_gap_eV": 3.483, "highest_filled_state_shares": {"Si": 0.01, "O": 0.95, "Hf": 0.02, "Nd": 0.01, "In": 0.0}, "lowest_empty_state_shares": {"Si": 0.09, "O": 0.59, "Hf": 0.02, "Nd": 0.03, "In": 0.27}, "threshold_shift_V": -1.038, "largest_force_left_eV_per_angstrom": 0.12, "dopants": {"In": {"effective_coordination_number": 4.86, "oxygen_bond_angstrom": 2.113, "share_of_its_oxygens_on_Si": 0.78, "share_of_its_oxygens_on_Hf": 0.28}, "Nd": {"effective_coordination_number": 5.35, "oxygen_bond_angstrom": 2.399, "share_of_its_oxygens_on_Si": 0.55, "share_of_its_oxygens_on_Hf": 0.55}}, "Si_O_Si_bridges": 39, "oxygens_on_one_Si": 18, "O_O_bonds": 0}, "structure_from_the_learned_potentials": {"cell_angstrom": [10.5, 10.5, 29.0], "elements": "Si O Si O Si O Si Si O O O Si O Si O O O Si O O O O Si O Si O O O O Si O O O O O O Si Si Si Si Si O O O O O Si O O O O O O O O O Si O O O Si Si O O O Si O Si O O Si Si O O Hf Hf O O Hf O Hf O O O O Hf Hf O Hf O Hf O O Hf O O O O O Hf O Hf O O O O Hf O O O O Hf O O Hf O O Hf Hf O O Hf O Hf Hf O Hf O O O Hf O O O Hf O O O O O O Hf Hf O O O Nd In O O In O In O O In O Nd Nd O Nd O O O", "tags": "01010000111111011111110110011001001011101000011110000010000101001101001012122112212112211222111221112121111122121111221112221212122122122212122211111111111111111111", "positions_angstrom": [[3.743, 9.258, 7.262], [5.923, 2.426, 10.994], [0.996, 9.025, 6.42], [4.947, 7.142, 13.544], [5.669, 6.847, 7.428], [3.729, 0.395, 7.475], [1.188, 6.043, 6.101], [9.689, 3.949, 5.869], [6.351, 9.57, 11.154], [9.085, 8.562, 15.082], [1.079, 9.828, 14.279], [8.715, 0.889, 9.306], [1.22, 7.808, 10.346], [1.484, 6.991, 11.751], [6.398, 7.084, 8.853], [0.133, 4.373, 16.082], [4.293, 9.775, 13.478], [5.883, 6.743, 14.868], [0.186, 4.571, 9.871], [8.628, 9.824, 9.809], [7.34, 3.017, 15.441], [1.94, 5.387, 11.561], [3.985, 4.706, 6.222], [0.041, 3.572, 12.152], [3.76, 8.269, 13.522], [5.349, 4.508, 5.296], [6.988, 3.467, 7.13], [9.043, 1.771, 10.682], [2.788, 7.757, 12.332], [10.188, 5.199, 8.535], [9.614, 4.097, 7.497], [4.379, 4.407, 10.647], [8.946, 6.193, 8.82], [3.477, 3.138, 6.461], [3.332, 1.23, 12.011], [4.702, 2.614, 8.542], [6.478, 1.651, 15.117], [7.838, 9.001, 11.011], [5.439, 3.495, 9.852], [4.295, 1.884, 7.158], [1.132, 4.072, 11.039], [2.595, 9.152, 6.112], [4.532, 5.652, 7.472], [8.241, 4.316, 5.164], [0.747, 9.041, 8.031], [1.891, 2.728, 10.51], [1.81, 9.144, 15.565], [7.838, 7.286, 10.89], [8.695, 9.197, 12.405], [8.18, 1.117, 6.126], [0.695, 7.567, 5.754], [9.844, 1.242, 8.135], [0.072, 10.287, 5.932], [0.232, 5.026, 5.283], [1.928, 10.442, 10.042], [2.716, 5.594, 5.697], [6.854, 4.629, 5.979], [5.634, 1.477, 6.345], [7.288, 1.22, 8.537], [5.308, 1.286, 16.192], [9.772, 1.103, 6.484], [9.912, 2.071, 12.048], [5.046, 8.304, 6.925], [3.22, 8.6, 8.655], [6.824, 4.675, 9.791], [7.5, 6.188, 9.617], [6.85, 6.189, 6.488], [1.759, 8.967, 9.318], [0.929, 5.877, 7.712], [10.278, 2.436, 5.685], [2.011, 1.185, 11.093], [7.044, 1.832, 7.04], [9.25, 9.78, 18.018], [3.025, 2.906, 21.823], [5.331, 1.157, 18.343], [1.776, 6.398, 23.41], [5.879, 4.652, 23.833], [9.797, 6.415, 18.332], [2.934, 9.7, 19.736], [0.63, 4.649, 23.836], [1.777, 2.9, 23.409], [0.986, 8.213, 16.599], [8.274, 2.899, 21.824], [5.928, 7.985, 15.932], [2.603, 10.363, 16.228], [9.688, 8.148, 22.305], [7.026, 2.9, 23.41], [10.188, 1.227, 16.15], [2.922, 3.048, 19.716], [0.632, 8.149, 23.83], [4.439, 8.152, 22.305], [5.553, 9.902, 22.02], [4.192, 4.633, 20.126], [9.328, 2.938, 15.768], [1.965, 5.534, 17.762], [0.631, 1.15, 23.832], [8.273, 6.403, 21.823], [3.858, 1.137, 20.099], [1.744, 7.916, 19.605], [5.527, 8.095, 18.465], [3.072, 4.654, 23.782], [8.14, 6.4, 19.654], [0.302, 6.397, 22.02], [3.079, 3.716, 14.273], [7.02, 6.701, 17.991], [9.431, 8.249, 20.165], [7.96, 9.905, 19.732], [6.742, 1.058, 19.978], [0.304, 2.9, 22.019], [3.023, 9.9, 21.822], [6.886, 8.181, 20.0], [9.689, 4.648, 22.306], [9.455, 4.537, 20.104], [9.261, 3.014, 17.892], [10.441, 1.117, 18.198], [4.272, 6.575, 18.097], [8.323, 1.154, 23.781], [1.775, 9.899, 23.407], [0.162, 8.277, 18.436], [9.381, 1.181, 19.987], [4.26, 9.791, 18.291], [9.689, 1.151, 22.306], [5.881, 1.15, 23.835], [7.025, 6.401, 23.408], [7.934, 2.91, 19.671], [3.073, 8.15, 23.78], [2.942, 6.247, 19.602], [3.073, 1.152, 23.775], [6.992, 4.696, 19.714], [8.32, 4.652, 23.778], [4.439, 4.652, 22.306], [1.218, 10.244, 18.844], [8.324, 8.151, 23.782], [8.273, 9.902, 21.824], [0.279, 4.552, 18.446], [5.552, 2.901, 22.021], [3.024, 6.401, 21.823], [5.882, 8.153, 23.832], [4.069, 2.795, 18.101], [0.3, 9.899, 22.02], [5.609, 1.886, 13.723], [4.441, 1.15, 22.304], [7.027, 9.901, 23.411], [5.552, 6.402, 22.018], [1.258, 2.599, 18.584], [2.87, 7.992, 14.908], [3.237, 1.271, 14.639], [7.596, 9.202, 16.276], [1.624, 4.682, 20.021], [9.258, 1.872, 13.529], [9.591, 10.372, 14.143], [7.3, 6.264, 14.203], [8.855, 7.326, 13.396], [5.058, 5.451, 15.429], [6.719, 2.621, 18.095], [5.357, 0.619, 11.953], [7.536, 0.403, 15.038], [5.654, 4.647, 17.685], [4.787, 4.2, 12.832], [0.255, 6.896, 12.789], [2.279, 5.526, 15.549], [4.212, 8.07, 20.189], [0.671, 1.021, 12.034], [6.697, 9.88, 17.996]]}, "structure_after_r2SCAN": {"cell_angstrom": [10.5, 10.5, 29.0], "elements": "Si O Si O Si O Si Si O O O Si O Si O O O Si O O O O Si O Si O O O O Si O O O O O O Si Si Si Si Si O O O O O Si O O O O O O O O O Si O O O Si Si O O O Si O Si O O Si Si O O Hf Hf O O Hf O Hf O O O O Hf Hf O Hf O Hf O O Hf O O O O O Hf O Hf O O O O Hf O O O O Hf O O Hf O O Hf Hf O O Hf O Hf Hf O Hf O O O Hf O O O Hf O O O O O O Hf Hf O O O Nd In O O In O In O O In O Nd Nd O Nd O O O", "tags": "01010000111111011111110110011001001011101000011110000010000101001101001012122112212112211222111221112121111122121111221112221212122122122212122211111111111111111111", "positions_angstrom": [[3.743, 9.258, 7.262], [5.879, 2.278, 10.936], [0.996, 9.025, 6.42], [5.116, 6.794, 13.198], [5.669, 6.847, 7.428], [3.729, 0.395, 7.475], [1.188, 6.043, 6.101], [9.689, 3.949, 5.869], [6.41, 9.422, 10.968], [9.162, 8.141, 14.619], [1.27, 9.284, 13.859], [8.708, 0.805, 9.239], [1.221, 7.574, 10.212], [1.6, 6.738, 11.585], [6.398, 7.084, 8.853], [-0.086, 3.649, 15.649], [4.353, 9.432, 13.248], [6.05, 6.17, 14.418], [0.152, 4.492, 9.849], [8.637, 9.707, 9.588], [7.085, 2.518, 15.276], [2.021, 5.122, 11.454], [3.985, 4.706, 6.222], [0.02, 3.412, 12.098], [3.914, 7.888, 13.273], [5.349, 4.508, 5.296], [6.988, 3.467, 7.13], [9.036, 1.632, 10.619], [2.939, 7.49, 12.041], [10.188, 5.199, 8.535], [9.614, 4.097, 7.497], [4.419, 4.334, 10.665], [8.946, 6.193, 8.82], [3.477, 3.138, 6.461], [3.294, 1.044, 11.954], [4.702, 2.614, 8.542], [6.36, 1.088, 14.867], [7.898, 8.892, 10.819], [5.446, 3.434, 9.853], [4.295, 1.884, 7.158], [1.103, 3.887, 10.963], [2.595, 9.152, 6.112], [4.532, 5.652, 7.472], [8.241, 4.316, 5.164], [0.747, 9.041, 8.031], [1.805, 2.517, 10.429], [1.82, 8.534, 15.215], [7.855, 7.158, 10.844], [8.874, 9.042, 12.106], [8.18, 1.117, 6.126], [0.695, 7.567, 5.754], [9.844, 1.242, 8.135], [0.072, 10.287, 5.932], [0.232, 5.026, 5.283], [1.838, 10.255, 10.087], [2.716, 5.594, 5.697], [6.854, 4.629, 5.979], [5.634, 1.477, 6.345], [7.288, 1.22, 8.537], [5.182, 0.448, 15.783], [9.772, 1.103, 6.484], [9.867, 1.926, 11.982], [5.046, 8.304, 6.925], [3.22, 8.6, 8.655], [6.828, 4.591, 9.702], [7.473, 6.098, 9.565], [6.85, 6.189, 6.488], [1.738, 8.83, 9.303], [0.929, 5.877, 7.712], [10.278, 2.436, 5.685], [1.952, 1.011, 11.081], [7.044, 1.832, 7.04], [9.226, 8.894, 17.46], [2.985, 1.943, 21.282], [5.27, 0.219, 17.929], [1.736, 5.435, 22.868], [5.839, 3.69, 23.292], [9.73, 5.511, 17.815], [2.904, 8.728, 19.194], [0.589, 3.686, 23.294], [1.736, 1.938, 22.868], [0.971, 7.416, 16.053], [8.234, 1.937, 21.282], [6.054, 7.313, 15.598], [2.27, 9.82, 16.086], [9.648, 7.185, 21.764], [6.986, 1.938, 22.869], [10.169, 0.536, 15.645], [2.893, 2.124, 19.185], [0.592, 7.186, 23.288], [4.398, 7.19, 21.764], [5.513, 8.939, 21.478], [4.166, 3.692, 19.596], [9.105, 2.228, 15.414], [1.836, 4.755, 17.253], [0.591, 0.188, 23.291], [8.233, 5.441, 21.282], [3.82, 0.186, 19.561], [1.728, 6.966, 19.042], [5.533, 7.15, 17.834], [3.032, 3.691, 23.24], [8.073, 5.453, 19.104], [0.262, 5.434, 21.478], [2.888, 3.158, 14.173], [6.972, 5.678, 17.431], [9.403, 7.339, 19.625], [7.939, 9.002, 19.216], [6.696, 0.127, 19.564], [0.264, 1.938, 21.478], [2.982, 8.937, 21.28], [6.871, 7.24, 19.39], [9.649, 3.686, 21.765], [9.418, 3.634, 19.608], [9.221, 2.104, 17.485], [10.488, 0.201, 17.663], [4.273, 5.614, 17.527], [8.283, 0.191, 23.24], [1.735, 8.936, 22.865], [0.12, 7.353, 17.94], [9.358, 0.236, 19.446], [4.212, 8.83, 17.729], [9.649, 0.188, 21.764], [5.84, 0.188, 23.294], [6.984, 5.439, 22.867], [7.882, 1.952, 19.172], [3.033, 7.188, 23.239], [2.954, 5.32, 19.044], [3.033, 0.19, 23.233], [6.951, 3.743, 19.149], [8.28, 3.689, 23.237], [4.398, 3.689, 21.765], [1.11, 9.294, 18.499], [8.284, 7.188, 23.24], [8.233, 8.939, 21.283], [0.232, 3.654, 17.994], [5.512, 1.938, 21.48], [2.983, 5.438, 21.282], [5.841, 7.191, 23.291], [4.032, 1.91, 17.587], [0.26, 8.937, 21.478], [5.504, 1.482, 13.523], [4.401, 0.188, 21.762], [6.987, 8.938, 22.869], [5.512, 5.44, 21.477], [1.243, 1.708, 18.034], [3.035, 7.527, 14.635], [3.154, 0.735, 14.504], [7.65, 8.686, 15.802], [1.613, 3.763, 19.486], [9.12, 1.608, 13.361], [9.81, 9.959, 13.788], [7.479, 5.815, 13.741], [8.902, 6.994, 12.918], [5.31, 4.792, 14.832], [6.67, 1.63, 17.625], [5.287, 0.364, 11.743], [7.566, 0.01, 14.745], [5.657, 3.717, 17.116], [4.685, 3.653, 12.806], [0.394, 6.6, 12.646], [1.762, 4.967, 15.071], [4.189, 7.108, 19.632], [0.634, 0.874, 12.06], [6.66, 9.072, 17.545]]}, "notes_on_the_results": {"known_limit": "Where our DFT code holds a lanthanide's 4f shell in the core, it uses pslibrary's PAW files with an added f projector. That projector was set by agreement with VASP, so a repeat in VASP isn't wholly independent. "}, "run_times": ["melt and quench of 2 cells with the learned potential PET-MAD, 64 runs (164 atoms): 2,757 to 4,960 s each on 4 vCPUs (AMD EPYC, Intel Xeon).", "r²SCAN relaxation in our DFT code, 127 runs (164 atoms): 118 to 1,465 s each on 16 vCPUs (AMD EPYC, Intel Xeon).", "HSE06 single point in our DFT code, 4 runs (164 atoms): 840 to 1,235 s each on 16 vCPUs (Intel Xeon)."]}